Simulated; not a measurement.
{"formula": "RbPoO2(OH)", "space_group": "P-1", "property": "refractive index and optical absorption", "method": {"name": "r²SCAN with spin–orbit coupling, by independent particles, with the shift that would give HSE06's gap without the coupling, and without excitons, local fields or phonons", "program": "dft", "known_error": "In our tests it missed 15 measured gaps of compounds of Tl, Pb or Bi by 0.4 eV on average, mostly too low, and eight refractive indices were 4% too high."}, "notes": ["Each transition is smeared by 0.1 eV, which limits how well an onset is placed.", "The remaining notes are on the crystal's structure and ground state.", "Nearly all the compounds of Po from which the hull is built are copies of like elements' compounds, so a missing competing phase is likelier than usual.", "Without spin–orbit coupling, the gap in r²SCAN of a compound of Pb, Bi or Po can be far wider than the real one, as it is in PbTe and Bi₂Te₃.", "With spin–orbit coupling a gap in r²SCAN is usually too narrow, so it needn't be nearer the real one than the gap without."], "values": {"refractive_index_at_long_wavelengths": 1.9, "electronic_permittivity": 3.6, "refractive_index_at_589_nm": 1.95, "refractive_index_at_589_nm_by_polarisation": {"at 14° from b": 1.84, "at 36° from a": 2.0, "at 54° from a": 2.01}, "birefringence_at_long_wavelengths": 0.145, "birefringence_at_589_nm": 0.172, "abbe_number": 22, "onset_of_direct_absorption_at_1_per_μm_eV": 4.43, "onset_above_band_gap_eV": 0.39, "onset_of_direct_absorption_at_10_per_μm_eV": 4.7, "direct_absorption_at_589_nm_per_μm": 0, "efficiency_of_an_ideal_solar_cell_0.5_μm_thick_by_direct_absorption_percent": 0.0}, "structure": {"cell": {"a": 5.863, "b": 6.975, "c": 6.53, "alpha": 117.89, "beta": 114.54, "gamma": 93.41}, "sites": [["Rb", "2i", 0.1151, 0.3995, 0.2449], ["Po", "2i", 0.3487, 0.0432, 0.6817], ["O", "2i", 0.1462, 0.231, 0.5817], ["O", "2i", 0.3088, 0.8123, 0.2812], ["O", "2i", 0.4646, 0.7038, 0.8749], ["H", "2i", 0.3872, 0.5463, 0.8153]], "relaxed_in": "r²SCAN", "starting_structure": "a guess, made by putting other elements into another crystal's structure, with its cell estimated from like compounds, by learned potentials and a fit to DFT's volumes"}, "ground_state": {"method": "r²SCAN", "program": "dft", "energy_above_hull_meV_per_atom": 0, "magnetic_order": "none"}, "notes_on_the_results": {"notes": ["Every transition is moved up by 0.78 eV, which without the coupling would make the least direct gap 4.79 eV, as in HSE06. The coupling narrows r²SCAN's least direct gap by 0.38 eV, to 3.63 eV, which the shift makes 4.41 eV. It narrows r²SCAN's band gap by 0.39 eV, and the same change turns the 4.44 eV in HSE06 into 4.05 eV.", "Some polarisation reaches 1 per μm at 4.41 eV, and at 4.58 eV all of them do, a spread of 0.17 eV. The first polarisation lies at 41° from a and the last at 12° from b, 89° apart.", "Up to 11 eV, the mean ε₂, smoothed by 0.1 eV, has peaks of 5.0 at 5.2 eV, 4.0 at 6.0 eV, 3.7 at 7.2 eV and 3.6 at 9.0 eV.", "Without the coupling, by the same functional and shift, absorption would reach 1 per μm at 4.94 eV, which is 0.50 eV above its band gap of 4.44 eV; the spread between polarisations would be 0.35 eV; the index at 589 nm would be 1.92; the Abbe number would be 26.5; a film's efficiency would be 0.0%."]}, "run_times": {"this_property": ["r²SCAN single point (12 atoms, 48 k-points): 21 s on 4 vCPUs (Intel Xeon).", "HSE06 single point with band energies (12 atoms, 36 k-points, bands at 5 k-points): 22 s on 16 vCPUs (Intel Xeon).", "r²SCAN+SOC single point with band energies (12 atoms, 48 k-points, with a search for the band edges over many further k-points): 5.1 min on 16 vCPUs (Intel Xeon).", "r²SCAN+SOC single point with independent-particle optics (12 atoms, 150 k-points, 1,200-point k-mesh for the optics, 84 empty bands): 50 min on 16 vCPUs (Intel Xeon).", "r²SCAN single point with independent-particle optics (12 atoms, 150 k-points, 1,200-point k-mesh for the optics, 42 empty bands): 4.5 min on 16 vCPUs (Intel Xeon).", "r²SCAN single point with independent-particle optics (12 atoms, 100 k-points, 42 empty bands, k·p interpolation between the k-points): 13 min on 4 vCPUs (Intel Xeon).", "Together these used 17 vCPU-hours."]}}